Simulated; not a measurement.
{"film": "hydrogenated amorphous silicon carbide (SiC:H) with 42% H", "gas": "H₂", "method": "Plane-wave PAW DFT in VASP 6.6.1, at Γ, in fixed periodic cells with one neutral molecule or atom of the gas. The learned potential PET-MAD-S 1.6, with D3, proposed the sites and paths, and chose the optimiser's steps. Any structure here was then relaxed on r²SCAN+rVV10's own forces, with a cutoff of 400 eV and VASP's standard PAW datasets for most non-metals. Those settings also gave the vibrations, and leave multiple bonds such as N₂'s about 1% too long. Energies are single points at those structures, with more accurate datasets and a cutoff of 600 eV, in r²SCAN+rVV10, rev-vdW-DF2, PBE0-D3(BJ) and r²SCAN. The last lacks long-range dispersion, and any of them may prefer another site or path than the first's. Spin is assumed to be absent. Energies have no zero-point or thermal term, unless they say so.", "cells": "The film is modelled by 5 periodic cells, with no surface, which were chosen from 12 for a low energy and a wide gap. Each was built from chosen groups, with no dangling bond, by Wooten, Winer and Weaire's bond switching on our own rough springs, at a chosen 1.95 g/cm³, so its chemistry is assumed, and a deposited film has more defects. The learned potential PET-MAD-S 1.6 then relaxed each, with or without a brief anneal, and kept whichever of 70 or more local disturbances lowered it, and r²SCAN+rVV10 relaxed it to zero stress. This case tried 5 of them, with their atoms relaxed again in VASP.", "check_against_measurements": "This case has no verdict of its own. r²SCAN+rVV10's medians, with zero-point energy, were compared with measurements by marks that were set beforehand. Plain, melt-quenched amorphous SiO₂ passes, against silica glass. For He, Ne, H₂, O₂, Ar and N₂ the barriers to diffusion are off by 0.11 eV (14%) on average, and the permeabilities, at 200 to 1,000 °C, by a factor of 5. With Kr too, the permeabilities' activation energies are off by 0.16 eV (19%). Ar's barriers are too high, and O₂'s and N₂'s too low. SiO₂ of ordinary density that was built by bond switching is too open: its permeabilities are about 30 times too high, and their activation energies just miss their mark of 25%. A looser set of four barriers to diffusion, whose real films may differ from these cells, is off by 44%, and misses its mark of 35%. He's in amorphous ZrSiO₄ is within 1%, and water's is too low by under 10% in SiO₂ and by about a quarter in porous SiCOH, but H₂'s in hydrogenated carbon is six times too high. Against membranes that probably have pores or defects, with no mark, the activation energies of He and H₂ in SiC:H are six to eight times too high, and in the most methylated SiCOH, He's is about 20% too high and CO₂'s a third of the measured one. So a deposited film may pass a gas far more easily than these cells do.", "known_errors": "These are of the barrier to permeation in r²SCAN+rVV10, with percentages of the values' mean size. A case's cells scatter by 0.42 eV (37%) on average, as a standard deviation, so a median of five is itself rough. In cells of 22 films, nearly all of light elements, eight k-points or single points in a second code (our DFT code) each moved it by under 0.01 eV (under 1%) on average. Relaxing at the final settings moved it by 0.02 eV (1%), mostly through one cell that fell by a fifth. In the learned potential, eight copies of the cell with one molecule lowered it by 0.04 eV (3%) on average, and by up to 0.12 eV, in the 20 that converged. A harder search from another seed gave the same value, to 0.03 eV, in 24 of 28 cells, a lower one in two, a higher one in one, and no path in one. ", "film_alone": {"atoms_in_a_cell": {"Si": 40, "C": 44, "H": 60}, "density_g_per_cm3": 1.96, "median_gap_at_Γ_eV": {"r²SCAN+rVV10": 3.07, "rev-vdW-DF2": 2.79, "PBE0-D3(BJ)": 4.47, "r²SCAN": 3.1}}, "definitions": "A cell's path is the lowest that was found on which the gas can go on without end, in any one direction, through the periodic film. A window is a narrow place between two voids, and a top is a maximum of the energy along a path. The barrier to permeation is the highest top's energy minus the free gas's, and is negative where the whole path lies below that. The barrier to diffusion is that top's energy minus the cell's lowest site's, for a gas that has come to equilibrium among the sites. The gas has to stay whole, with no new covalent bond, though it may bind to a metal's ion, and H₂O, NH₃, HF and H₂ to any cation. Nothing here includes pinholes, cracks, grain boundaries, pores wider than a cell or transport after a reaction, any of which can carry far more in a real film. The potential searched the windows, dropping any hop in which the gas reacts, and it alone shows that a path joins up. DFT converged those of its tops that could be the highest, and their rivals, and then relaxed to both sides of the highest. A ring is a loop of the film's bonds at that top. The gas is followed in straight lines from the top to the minima on both sides, and may cross the smallest ring well before or after the top, which counts only if that ring is still whole. A larger ring is also named if one was found around the gas at the top. A top's lowest vibration is taken for the one along the path, and is left out. The gas's vibrations are harmonic, with the film held. One whose force constant is negative or under 0.05 eV/Å² is listed as soft, and is raised to that wherever it's used. The film's strain energy is that of its atoms as they stand, with the gas taken away, minus the relaxed film's. Two of the film's atoms count as bonded up to 0.33 Å beyond their covalent radii's sum, but not a metal to a metal, Si or Ge, nor two cations that only share an edge. A bond is listed as broken or made only if their distance also changes by more than 0.5 Å.", "cells_with_a_value": 5, "median_barrier_to_permeation_eV": {"r²SCAN+rVV10": 0.77, "rev-vdW-DF2": 0.82, "PBE0-D3(BJ)": 0.62, "r²SCAN": 0.85}, "methods_with_dispersion_agree_on_that": {"on_the_sign": true, "spread_eV": 0.2, "as_a_percent_of_r²SCAN+rVV10's": 26}, "median_barrier_to_diffusion_eV": {"r²SCAN+rVV10": 0.87, "rev-vdW-DF2": 0.9, "PBE0-D3(BJ)": 0.76, "r²SCAN": 0.85}, "r²SCAN+rVV10's_medians_with_the_gas's_zero-point_energy_eV": {"permeation": 0.89, "diffusion": 0.9}, "rough_permeability": {"about": "By transition-state theory at each cell's highest top alone: (kT/h) × (q_top/q_gas) × exp(−E/kT) × L²/(3V) ÷ RT. E is the barrier to permeation with no zero-point energy, L the path's repeat and V the cell's volume. q_top is the partition function of the gas's vibrations there, less the lowest, and q_gas the free ideal gas's in a unit volume, both from the bottoms of their wells. Every method takes r²SCAN+rVV10's vibrations. For a dilute gas, the flux through a film is this times the difference in pressure, divided by the thickness. It leaves out other paths and tops, tunnelling, the film's own motion and any change in the film on heating. It's therefore uncertain by a power of ten at best, and by many where the barrier is high, the film is cold or the cells differ.", "median_log10_of_mol_per_m_s_Pa": {"25 °C": {"r²SCAN+rVV10": -27.6, "rev-vdW-DF2": -28.4, "PBE0-D3(BJ)": -25.1, "r²SCAN": -29.0}, "200 °C": {"r²SCAN+rVV10": -22.2, "rev-vdW-DF2": -22.7, "PBE0-D3(BJ)": -20.7, "r²SCAN": -23.1}, "400 °C": {"r²SCAN+rVV10": -19.5, "rev-vdW-DF2": -19.8, "PBE0-D3(BJ)": -18.4, "r²SCAN": -20.1}}, "r²SCAN+rVV10's_in_each_cell": {"25 °C": [-27.6, -28.7, -20.3, -28.2, -21.8], "200 °C": [-22.2, -22.9, -17.6, -22.6, -18.5], "400 °C": [-19.5, -20.0, -16.2, -19.8, -16.8]}}, "by_cell": {"cell 1": {"search": "The potential tried 73 windows and relaxed 52 hops among 27 sites, in 30,166 force calls. The path repeats after 10.9 Å. DFT was run at 3 of its 5 tops, and at 5 of rival paths.", "highest_top": {"energy_above_the_free_gas_eV": {"r²SCAN+rVV10": 0.77, "rev-vdW-DF2": 0.82, "PBE0-D3(BJ)": 0.62, "r²SCAN": 0.85}, "r²SCAN+rVV10": {"it_is": "a converged saddle", "zero-point_energy_above_the_free_gas's_eV": 0.12, "gas's_wavenumbers_per_cm": [230, 410, 480, 820, 4400], "gas's_bonds_Å": [0.74], "nearest_contacts_Å": "H···H 1.66, H···H 1.72, H···H 2.08, H···H 2.09, H···C 2.36, H···H 2.50", "gas's_Bader_charge": -0.03, "from_its_centre_to_the_untouched_film's_nearest_atom_Å": 1.59, "film's_largest_move_Å": "H 0.45", "film's_strain_energy_eV": 0.24, "film's_bonds_changed": "none", "gas's_atoms_from_its_centre_Å": "H 0.01 0.16 0.33; H -0.01 -0.16 -0.33", "film's_atoms_within_4_Å_of_that_centre": "H 0.25 -0.11 1.95; H 0.52 -0.26 -1.97; H -1.85 0.98 -0.15; H -0.34 -2.22 -0.11; Si -0.09 2.16 -1.40; H 0.84 2.44 -0.27; C 0.65 0.73 -2.41; C 0.36 -2.59 0.64; Si 0.52 -1.54 2.17; C -1.86 1.88 -0.79; H -1.99 -0.92 -1.69; H -2.12 -1.98 0.39; H 1.34 -2.63 0.15; H 1.73 0.90 -2.47; H 1.54 1.85 2.11; H -2.79 -0.72 1.42; H 3.41 -0.93 0.16; C -2.86 -1.78 1.18; H -0.41 3.40 1.19; H 0.84 -2.63 -2.43; C -2.63 -0.59 -2.52; H 0.37 0.84 3.63; Si -2.73 1.33 -2.39; C 2.36 -1.72 2.57"}}, "barrier_to_diffusion_eV": {"r²SCAN+rVV10": 0.88, "rev-vdW-DF2": 0.92, "PBE0-D3(BJ)": 0.76, "r²SCAN": 0.85}, "the_step_across_that_top_in_r²SCAN+rVV10": {"gas's_move_Å": 3.0, "film's_largest_move_Å": 0.4, "smallest_ring_found_that_the_gas_passes_through": "Si₁₁C₁₁", "top_above_the_minima_on_its_two_sides,_at_the_relaxations'_settings_eV": [0.09, 0.59]}}, "cell 2": {"search": "The potential tried 71 windows and relaxed 21 hops among 26 sites, in 19,863 force calls. The path repeats after 10.9 Å. DFT was run at 1 of its 5 tops, and at 1 of rival paths.", "highest_top": {"energy_above_the_free_gas_eV": {"r²SCAN+rVV10": 0.84, "rev-vdW-DF2": 0.89, "PBE0-D3(BJ)": 0.69, "r²SCAN": 0.93}, "r²SCAN+rVV10": {"it_is": "a converged saddle", "zero-point_energy_above_the_free_gas's_eV": 0.12, "gas's_wavenumbers_per_cm": [250, 320, 570, 840, 4320], "gas's_bonds_Å": [0.743], "nearest_contacts_Å": "H···H 1.50, H···H 1.98, H···H 2.00, H···H 2.07, H···C 2.10, H···Si 2.51", "gas's_Bader_charge": -0.04, "from_its_centre_to_the_untouched_film's_nearest_atom_Å": 1.54, "film's_largest_move_Å": "H 0.38", "film's_strain_energy_eV": 0.24, "film's_bonds_changed": "none", "gas's_atoms_from_its_centre_Å": "H -0.37 0.00 0.03; H 0.37 0.00 -0.03", "film's_atoms_within_4_Å_of_that_centre": "H 1.79 -0.02 -0.51; H 0.52 0.90 1.75; H 0.26 -0.79 -1.95; H -1.49 -0.65 -1.47; C -2.21 -0.76 -0.65; Si -1.67 -2.07 0.61; H -0.10 -1.36 2.46; Si -2.73 0.92 0.11; Si 2.84 0.69 0.23; Si -0.47 1.89 2.20; H 0.33 -2.94 -0.49; C -1.66 2.45 0.83; C -1.14 -1.67 2.36; C 0.82 -0.85 -2.89; H -1.33 2.30 -1.87; H 1.87 -0.66 -2.64; H 2.43 -1.08 2.04; C -0.69 -3.33 -0.38; H 2.33 0.57 2.51; C 2.97 -0.14 1.96; H 1.94 2.60 1.58; C 2.58 2.48 0.70; Si -2.26 -0.23 2.89; Si -1.49 3.36 -0.82; H 2.20 3.10 -0.11; C -3.47 0.43 1.67; H 0.21 1.83 -3.42"}}, "barrier_to_diffusion_eV": {"r²SCAN+rVV10": 0.87, "rev-vdW-DF2": 0.9, "PBE0-D3(BJ)": 0.76, "r²SCAN": 0.85}, "the_step_across_that_top_in_r²SCAN+rVV10": {"gas's_move_Å": 4.4, "film's_largest_move_Å": 0.3, "smallest_ring_found_that_the_gas_passes_through": "Si₁₂C₁₂", "top_above_the_minima_on_its_two_sides,_at_the_relaxations'_settings_eV": [0.64, 0.87]}}, "cell 3": {"search": "The potential tried 71 windows and relaxed 28 hops among 27 sites, in 19,923 force calls. The path repeats after 11.3 Å. DFT was run at 1 of its 4 tops, and at 2 of rival paths.", "highest_top": {"energy_above_the_free_gas_eV": {"r²SCAN+rVV10": 0.36, "rev-vdW-DF2": 0.39, "PBE0-D3(BJ)": 0.27, "r²SCAN": 0.44}, "r²SCAN+rVV10": {"it_is": "a converged saddle", "zero-point_energy_above_the_free_gas's_eV": 0.1, "gas's_wavenumbers_per_cm": [250, 410, 430, 600, 4370], "gas's_bonds_Å": [0.743], "nearest_contacts_Å": "H···H 1.76, H···H 1.95, H···H 2.01, H···H 2.01, H···H 2.24, H···H 2.52", "gas's_Bader_charge": -0.02, "from_its_centre_to_the_untouched_film's_nearest_atom_Å": 1.23, "film's_largest_move_Å": "H 1.10", "film's_strain_energy_eV": 0.13, "film's_bonds_changed": "none", "gas's_atoms_from_its_centre_Å": "H 0.19 -0.29 -0.13; H -0.19 0.29 0.13", "film's_atoms_within_4_Å_of_that_centre": "H -1.56 -1.11 0.57; H 0.96 -1.87 0.00; H 0.93 1.84 0.48; H -1.74 0.67 -1.09; H 2.38 0.93 0.08; H -1.18 1.43 1.79; C 1.89 1.90 -0.02; H 1.68 2.03 -1.09; C -1.80 0.61 -2.18; C -1.96 -2.11 0.76; H 1.18 1.40 2.39; H -1.05 1.30 -2.59; H -0.01 -1.40 -2.81; H -1.47 -2.49 1.66; H -0.58 3.32 -0.24; Si -1.47 -1.07 -2.95; Si 1.45 -3.26 -0.22; H -3.61 -0.02 -0.46; Si -0.76 2.82 2.18; H 2.11 -2.18 -2.15; Si -1.73 -3.33 -0.62; C 1.00 2.38 2.86; H -2.79 0.98 -2.49; H 3.27 0.34 2.23"}}, "barrier_to_diffusion_eV": {"r²SCAN+rVV10": 0.47, "rev-vdW-DF2": 0.51, "PBE0-D3(BJ)": 0.41, "r²SCAN": 0.46}, "the_step_across_that_top_in_r²SCAN+rVV10": {"gas's_move_Å": 6.9, "film's_largest_move_Å": 0.1, "smallest_ring_found_that_the_gas_passes_through": "Si₁₃C₁₃", "top_above_the_minima_on_its_two_sides,_at_the_relaxations'_settings_eV": [0.44, 0.47]}}, "cell 4": {"search": "The potential tried 71 windows and relaxed 24 hops among 28 sites, in 17,940 force calls. The path repeats after 11.3 Å. DFT was run at 1 of its 5 tops, and at 0 of rival paths.", "highest_top": {"energy_above_the_free_gas_eV": {"r²SCAN+rVV10": 0.79, "rev-vdW-DF2": 0.82, "PBE0-D3(BJ)": 0.66, "r²SCAN": 0.88}, "r²SCAN+rVV10": {"it_is": "a converged saddle", "zero-point_energy_above_the_free_gas's_eV": 0.13, "gas's_wavenumbers_per_cm": [340, 400, 460, 860, 4420], "gas's_bonds_Å": [0.739], "nearest_contacts_Å": "H···H 1.85, H···H 2.03, H···H 2.04, H···H 2.05, H···H 2.11, H···C 2.42", "gas's_Bader_charge": -0.03, "from_its_centre_to_the_untouched_film's_nearest_atom_Å": 1.65, "film's_largest_move_Å": "H 0.46", "film's_strain_energy_eV": 0.22, "film's_bonds_changed": "none", "gas's_atoms_from_its_centre_Å": "H -0.36 0.10 0.00; H 0.36 -0.10 0.00", "film's_atoms_within_4_Å_of_that_centre": "H 0.55 1.92 -0.25; H 1.20 -1.66 0.50; H 0.10 1.15 -1.78; H 1.38 -1.03 -1.48; H -1.59 1.17 1.23; C 0.16 2.10 -1.25; Si -0.04 -2.40 0.85; H -1.25 -1.19 -1.95; C -1.71 -1.63 1.21; Si -1.89 0.01 2.12; H -0.86 2.47 -1.12; H 2.15 -0.05 1.94; C 1.75 -1.89 -2.05; H 1.96 0.87 -2.60; C -1.00 -1.88 -2.77; H -3.55 -0.55 -0.39; C 2.25 -0.58 2.90; C -0.80 0.01 3.65; Si -3.29 -1.85 0.27; Si 0.27 -3.11 -2.14; Si 0.65 -1.30 3.50; H -0.51 -1.29 -3.55; H -0.64 3.47 1.46; C -0.23 -3.80 -0.38; H 3.01 2.26 -0.79; C 0.17 -2.92 2.63"}}, "barrier_to_diffusion_eV": {"r²SCAN+rVV10": 0.93, "rev-vdW-DF2": 1.0, "PBE0-D3(BJ)": 0.82, "r²SCAN": 0.93}, "the_step_across_that_top_in_r²SCAN+rVV10": {"gas's_move_Å": 4.8, "film's_largest_move_Å": 1.7, "smallest_ring_found_that_the_gas_passes_through": "Si₉C₉", "top_above_the_minima_on_its_two_sides,_at_the_relaxations'_settings_eV": [0.93, 0.64]}}, "cell 5": {"search": "The potential tried 72 windows and relaxed 42 hops among 31 sites, in 23,225 force calls. The path repeats after 11.1 Å. DFT was run at 2 of its 11 tops, and at 1 of rival paths.", "highest_top": {"energy_above_the_free_gas_eV": {"r²SCAN+rVV10": 0.45, "rev-vdW-DF2": 0.47, "PBE0-D3(BJ)": 0.33, "r²SCAN": 0.53}, "r²SCAN+rVV10": {"it_is": "a converged saddle", "zero-point_energy_above_the_free_gas's_eV": 0.1, "gas's_wavenumbers_per_cm": [260, 310, 460, 650, 4370], "gas's_bonds_Å": [0.742], "nearest_contacts_Å": "H···H 1.68, H···H 1.81, H···H 2.07, H···H 2.20, H···H 2.58, H···C 2.59", "gas's_Bader_charge": -0.01, "from_its_centre_to_the_untouched_film's_nearest_atom_Å": 1.78, "film's_largest_move_Å": "H 0.35", "film's_strain_energy_eV": 0.13, "film's_bonds_changed": "none", "gas's_atoms_from_its_centre_Å": "H -0.01 0.37 -0.03; H 0.01 -0.37 0.03", "film's_atoms_within_4_Å_of_that_centre": "H 0.88 1.53 -0.85; H 0.85 -1.83 -0.65; H -0.99 -0.44 1.84; H -2.12 -0.15 0.52; C -2.04 -0.20 1.62; H 1.78 -1.80 1.26; H 2.62 -0.14 1.10; Si 1.93 -1.67 -1.63; H -1.10 -3.01 0.01; H -1.54 2.48 1.45; Si 2.00 2.48 -1.05; H 0.69 -0.43 -3.34; H -0.93 2.52 -2.41; Si -2.39 1.55 2.23; H -1.45 -2.45 -2.25; C 3.60 0.08 0.65; Si 3.54 -0.05 -1.22; C 1.26 -1.36 -3.33; H -0.55 3.81 0.56; H 0.72 -3.79 0.76; H 0.40 3.23 2.27; H -3.45 0.63 -1.87"}}, "barrier_to_diffusion_eV": {"r²SCAN+rVV10": 0.53, "rev-vdW-DF2": 0.55, "PBE0-D3(BJ)": 0.44, "r²SCAN": 0.52}, "the_step_across_that_top_in_r²SCAN+rVV10": {"gas's_move_Å": 3.9, "film's_largest_move_Å": 0.1, "smallest_ring_found_that_the_gas_passes_through": "Si₁₃C₁₂", "top_above_the_minima_on_its_two_sides,_at_the_relaxations'_settings_eV": [0.48, 0.42]}}}, "run_times": ["r²SCAN+rVV10 relaxation and vibrations of the free gas, in VASP (2 atoms): 198 s on 16 vCPUs (AMD EPYC).", "single points in r²SCAN+rVV10, then rev-vdW-DF2, then r²SCAN, then PBE0-D3(BJ), in VASP, 16 runs (2 to 146 atoms): 162 to 1,477 s each on 16 vCPUs (AMD EPYC, Intel Xeon).", "r²SCAN+rVV10 relaxation of the film alone, in VASP, 7 runs (144 atoms): 171 to 339 s each on 16 vCPUs (AMD EPYC, Intel Xeon).", "the search for sites and paths with the learned potential PET-MAD-S 1.6, 5 runs (146 atoms): 4,855 to 8,481 s each on 16 vCPUs (AMD EPYC).", "r²SCAN+rVV10 relaxation of the gas at a site, in VASP, 20 runs (146 atoms): 142 to 472 s each on 16 vCPUs (AMD EPYC, Intel Xeon).", "r²SCAN+rVV10 search for the saddle at a top, in VASP, 17 runs (146 atoms): 294 to 1,208 s each on 16 vCPUs (AMD EPYC, Intel Xeon).", "r²SCAN+rVV10 relaxations from both sides of the highest top, in VASP, 5 runs (146 atoms): 712 to 2,166 s each on 16 vCPUs (AMD EPYC, Intel Xeon).", "single points in r²SCAN+rVV10, in VASP, 10 runs (144 atoms): 165 to 289 s each on 16 vCPUs (AMD EPYC, Intel Xeon).", "r²SCAN+rVV10 vibrations of the gas in the held film, in VASP, 10 runs (146 atoms): 392 to 896 s each on 16 vCPUs (AMD EPYC, Intel Xeon)."]}